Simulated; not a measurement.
{"molecule": "SiHEt", "what": "The cross section and rate for the ionisation of ethylhydridosilicon by electrons, with its polarisability, in the gas", "formula": "C2H6Si", "ligands": {"Et": "ethyl"}, "about": "Each species is calculated as one molecule in vacuum, in its lowest form found. Molecules are chosen to fill series, and some have never been made.", "series": ["The ions of MHEt, in the gas", "The ions of SiEtX, in the gas", "The ions of SiHX, in the gas", "The ions of SiHₙEt, in the gas", "The ions of SiH₂₋ₙEtₙ, in the gas", "The ions of SiHEtₙ, in the gas"], "method": {"structure": "The lowest form found of the neutral, a singlet, from starts that the learned potential OrbMol-v2 proposed. It was relaxed in ωB97X-D3(BJ), in PySCF.", "cross_section": "The binary-encounter-Bethe (BEB) model of Kim and Rudd (Phys. Rev. A 50, 3954), a formula with no fitted constant, on the binding and kinetic energies of Hartree–Fock orbitals from PySCF 2.15.1. Those are in def2-TZVP. The level with the largest share (96%) of the orbital that ωB97X-D3(BJ)'s ion lacks is moved to ωB97M-V's vertical ionisation energy, as is any that lies above that, and the others keep Hartree–Fock's energies, which are often too deep. The rates depend strongly on those levels, so they're rougher than the peak. It's the total over all the ions that a collision gives, but leaves out excitation followed by autoionisation. Orbitals of like energies are listed together. Atoms beyond Ne have that basis uncontracted, and SBKJC core potentials, after Huo and Kim (Chem. Phys. Lett. 319, 576). Ionisation from those cores is left out.", "on_G₀W₀'s_levels": "The same sum, on ωB97X-D3(BJ)'s orbitals in that basis, with their binding energies from PySCF's G₀W₀ (density-fitted, by analytic continuation), and with no level moved. Each estimates a band of the photoelectron spectrum, without spin–orbit coupling, though beyond about 20 eV a real band often breaks up into satellites. Levels that DFT puts deeper than 40 eV only keep DFT's energies, and are marked so. A level's make-up is Löwdin's, in the free atoms' orbitals.", "dipole_and_polarisability": "ωB97M-V without its VV10 term, in PySCF, with all electrons in x2c-TZVPPall and diffuse functions. The polarisability is the electronic part alone, from the dipole in small static fields."}, "checks_against_measurements": ["On 13 measured peak cross sections of main-group molecules (etchants, CO2 and halides of Si, Ga, Ge and Sn), BEB on Hartree–Fock's levels is off by a mean of 1.54 Å² (20.6%), and it misses the limits that were set beforehand (20% in values, 50% in their differences, and 85% of those with the right sign). Its mean signed error is -9.8%, and its largest is 3.71 Å². Its differences between related molecules are 38% off, and 10 of the 11 that are clearly not zero have the right sign. On those 13, BEB on G₀W₀'s levels is off by 22.7%, and misses the limits too. On 7 more (alcohols, oxides of nitrogen and C2H2), which are too few to judge, the two are off by 12.5% and 20.6%, or 16.1% and 19.5% with a rough value for SiMe4.", "The rates, and the cross sections away from the peak, aren't checked.", "On 240 measured photoelectron bands up to 20 eV, of 50 small closed-shell molecules with no metal (matched in order), G₀W₀ is off by a mean of 0.24 eV (1.6%) and at most 1.0 eV, which passes the limit of 3% that was set beforehand. On 58 measured first bands of closed shells, many with heavy atoms, G₀W₀ is off by a mean of 0.15 eV (1.3%) and at most 0.5 eV, which passes the limit of 3% that was set beforehand. Radicals' aren't checked.", "On 16 measured polarisabilities (of hydrides, halides, three metallocenes and OsO4), ωB97M-V is off by a mean of 0.31 Å³ (3.6%), which passes the limit of 6% that was set beforehand, as do its trends. It had no case like this one, so this counts as unchecked."], "vertical_ionisation_energy_eV": {"ωB97M-V": 8.47, "PBE0-D3(BJ)": 8.33, "r²SCAN-D4": 8.25, "B2GP-PLYP-D3(BJ)": 8.39, "CCSD(T)": 8.55}, "Hartree–Fock_orbitals_[binding_eV,kinetic_eV,electrons]": [[8.5, 14.3, 2, "moved to the ionisation energy"], [11.3, 23.7, 2], [14.0, 27.5, 2], [14.4, 25.2, 2], [14.7, 27.0, 2], [17.2, 23.9, 2], [18.5, 17.2, 2], [23.1, 33.2, 2], [28.5, 32.8, 2], [305.7, 435.9, 4]], "BEB_cross_section_Å²": {"10 eV": 0.469, "12 eV": 1.13, "15 eV": 2.28, "20 eV": 4.49, "30 eV": 7.47, "50 eV": 9.54, "70 eV": 9.72, "100 eV": 9.15, "200 eV": 6.91, "500 eV": 3.91, "1000 eV": 2.33}, "its_peak": {"eV": 64, "Å²": 9.75}, "BEB_rate_coefficient_for_Maxwellian_electrons_m³_per_s": {"kT = 2 eV": {"value": 5.6e-16, "with_the_methods'_highest_and_lowest_ionisation_energies": [5.4e-16, 6.5e-16]}, "kT = 3 eV": {"value": 3.4e-15, "with_the_methods'_highest_and_lowest_ionisation_energies": [3.3e-15, 3.8e-15]}, "kT = 5 eV": {"value": 1.8e-14, "with_the_methods'_highest_and_lowest_ionisation_energies": [1.8e-14, 1.9e-14]}, "kT = 10 eV": {"value": 7.9e-14, "with_the_methods'_highest_and_lowest_ionisation_energies": [7.8e-14, 8.2e-14]}}, "on_G₀W₀'s_levels": {"G₀W₀_levels_[binding_eV,kinetic_eV,electrons,make-up]": [[8.6, 15.2, 2, "54% Si 3p, 24% Si 3s"], [10.8, 23.8, 2, "45% C 2p, 26% H 1s"], [13.3, 28.4, 2, "53% C 2p, 43% H 1s"], [13.8, 26.5, 4, "52% C 2p, 32% H 1s"], [16.1, 24.1, 2, "64% C 2p, 30% H 1s"], [17.1, 17.3, 2, "43% C 2p, 25% H 1s"], [20.7, 34.0, 2, "40% C 2s, 35% H 1s"], [24.9, 33.4, 2, "57% C 2s, 27% H 1s"], [279.8, 435.5, 4, "99% C 1s", "DFT's"]], "BEB_cross_section_Å²": {"10 eV": 0.401, "12 eV": 1.11, "15 eV": 2.44, "20 eV": 4.9, "30 eV": 8.16, "50 eV": 10.3, "70 eV": 10.5, "100 eV": 9.8, "200 eV": 7.38, "500 eV": 4.16, "1000 eV": 2.48}, "its_peak": {"eV": 62, "Å²": 10.5}, "BEB_rate_coefficient_for_Maxwellian_electrons_m³_per_s": {"kT = 2 eV": 5.5e-16, "kT = 3 eV": 3.5e-15, "kT = 5 eV": 1.9e-14, "kT = 10 eV": 8.6e-14}, "agreement": "Its first level, at 8.60 eV, is 2% above ωB97M-V's vertical ionisation energy. Its peak is 8% above that on Hartree–Fock's levels, and its rate at kT = 3 eV is 2% above theirs."}, "in_ωB97M-V": {"dipole_moment_D": 1.59, "mean_polarisability_Å³": 8.88}, "atoms_in_ωB97X-D3(BJ)_Å": "Si 0.000 0.000 0.000; H -1.457 -0.244 -0.370; C -0.415 -1.432 1.847; C 0.303 -1.788 0.527; H -0.672 -0.332 1.923; H -1.371 -1.941 1.947; H 0.206 -1.599 2.726; H 1.347 -2.048 0.691; H -0.206 -2.584 -0.009", "run_times": ["ωB97X-D3(BJ) relaxations of a neutral species, with its vibrations, and its single points in four functionals and with spin–orbit coupling, and its ions at that structure, its Hartree–Fock orbitals and its dipole in small fields, in PySCF (9 atoms): 265 s on 4 vCPUs (AMD EPYC).", "ωB97X-D3(BJ) single points of a neutral and its cation, with the neutral's Hartree–Fock orbitals and G0W0 levels, in PySCF (9 atoms): 15 s on 4 vCPUs (AMD EPYC)."]}